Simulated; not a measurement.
{"material": "amorphous SiO₂/largely crystalline HfO₂ with an oxide layer of 50% Ge and 50% Zr", "family": "dipole layers between amorphous silica and largely crystalline hafnia", "design": {"dopant": "Ge", "codopant": "Zr", "share": 50}, "added_cations_1e14_per_cm2": {"Ge": 3.63, "Zr": 3.63}, "method": "Learned potentials made this structure. NEP89 quenched the two films, and PET-MAD relaxed them, and then, with every mass set to 25 u, melted the middle of the stack at 5000 K, held it at 3200 K for 4.5 ps, cooled it to 1400 K in 9 ps and then to 100 K, and relaxed it. r²SCAN at 500 eV (PAW, Γ point, dipole correction) then relaxed it for up to 12 steps, towards 0.12 eV/Å. Atoms tagged 0 stayed where the potentials put them, and those tagged 2 moved as one body. The undoped stacks' and crystalline oxides' values were calculated beforehand in the DFT code, with the same PAW files. A threshold shift is the vacuum step of a blank, which is the same stack with a layer of HfO₂, less this stack's.", "check_against_measurements": "This method missed its check: for six elements, differences between mean shifts were 0.32 V off, where 0.25 was allowed and predicting no change gives 0.44. That supports a large change's direction, and not its size. The other quantities are unchecked. No measured shift was compared for Ge. No measured shift was compared for Zr.", "limits": "There is no silicon channel, gate metal or fixed charge, and the layer was put at the interface by hand. The potentials have no explicit long-range electrostatics. PET-MAD's energies favour large dipoles more than r²SCAN's do, so it probably exaggerates differences between layers. The slab's free faces can set its gap. The melt's height is fixed by an assumed volume for each oxide, which the added thickness mostly repeats.", "note": "This is one small glass. Its step scatters from glass to glass by 0.6 to 1.2 V, depending on the layer, so only the mean of many is a prediction. A state's shares are as the DFT code divides it among the atoms, and another division would give other shares.", "zero_of_the_shifts": "The blank only adds HfO₂ to HfO₂, which should shift nothing, yet its vacuum step lies 0.26 ± 0.05 V from that of the stack with no layer, for an unknown cause. So the zero of these shifts is unsure by about that much, and those from the blank were mostly more negative than the measured ones. This layer's mean shift is negative from the blank and positive from the stack with no layer, so the calculation doesn't show which way it moves a threshold.", "threshold_shift_of_all_cells_V": {"mean": -0.046, "standard_error": 0.062, "cells": 127, "mean_from_the_stack_with_no_layer": 0.218}, "r2SCAN": {"vacuum_step_hafnia_less_silica_eV": -1.65, "slab_gap_eV": 4.156, "highest_filled_state_shares": {"O": 0.95, "Si": 0.0, "Hf": 0.05, "Ge": 0.0, "Zr": 0.0}, "lowest_empty_state_shares": {"O": 0.33, "Si": 0.02, "Hf": 0.07, "Ge": 0.01, "Zr": 0.57}, "threshold_shift_V": -0.052, "largest_force_left_eV_per_angstrom": 0.066, "dopants": {"Ge": {"effective_coordination_number": 4.18, "oxygen_bond_angstrom": 1.768, "share_of_its_oxygens_on_Si": 0.19, "share_of_its_oxygens_on_Hf": 0.56}, "Zr": {"effective_coordination_number": 4.9, "oxygen_bond_angstrom": 2.059, "share_of_its_oxygens_on_Si": 0.71, "share_of_its_oxygens_on_Hf": 0.48}}, "Si_O_Si_bridges": 38, "oxygens_on_one_Si": 20, "O_O_bonds": 0}, "structure_from_the_learned_potentials": {"cell_angstrom": [10.5, 10.5, 29.0], "elements": "O O O O O Si Si Si Si O Si Si O O O O O O O O Si Si O O Si Si O O O O Si O O Si Si O O Si O O Si Si Si Si O Si O O O O O O Si Si O O O Si O O O O O Si O O O O O Si O O Hf O Hf Hf Hf Hf O O O O O O O O O O O Hf O O O O O O O O O O O O O O Hf Hf Hf O O O O O Hf Hf Hf O O O O O Hf Hf Hf Hf Hf Hf O Hf O Hf Hf O O O O O Hf Hf O O Hf O O O O Ge O Ge O O O O O O O Zr O Ge Zr Zr Zr O O O O O Ge O", "tags": "011010011110010011100101011000111100001111111011100001110000000000111001221111211121211221222121121212211212212121211212122122221122111121222112111111111111111111111111", "positions_angstrom": [[1.5, 6.109, 8.61], [10.475, 10.092, 14.291], [10.418, 9.695, 11.679], [9.453, 1.032, 5.284], [6.727, 4.125, 13.55], [4.208, 8.184, 6.289], [9.647, 2.476, 6.078], [4.642, 6.642, 15.114], [0.536, 8.177, 11.696], [3.939, 9.844, 10.785], [7.759, 5.079, 9.426], [3.072, 6.487, 8.477], [7.533, 4.379, 7.98], [1.25, 2.704, 12.254], [8.498, 3.562, 5.665], [2.8, 2.696, 7.603], [2.338, 1.596, 10.004], [3.812, 2.737, 12.019], [6.487, 6.114, 9.609], [9.347, 2.106, 7.642], [7.524, 4.675, 6.394], [1.175, 3.309, 13.765], [7.769, 8.031, 7.722], [9.686, 9.076, 16.69], [6.704, 9.218, 7.752], [10.499, 6.651, 8.945], [7.677, 6.222, 12.401], [3.265, 4.152, 5.518], [8.193, 6.123, 6.009], [9.105, 8.671, 5.482], [2.517, 1.823, 11.617], [5.834, 9.81, 12.932], [9.107, 0.462, 9.804], [6.511, 0.695, 12.413], [9.963, 10.041, 5.795], [0.976, 9.902, 5.276], [5.645, 8.907, 6.567], [2.952, 1.328, 8.467], [6.017, 0.924, 10.876], [2.572, 0.513, 12.644], [6.957, 4.845, 12.106], [5.202, 6.346, 10.599], [8.929, 10.191, 11.232], [9.757, 2.56, 15.97], [9.282, 5.642, 9.355], [2.338, 2.895, 6.046], [7.989, 8.88, 11.27], [3.738, 6.42, 9.95], [7.638, 4.142, 10.788], [3.351, 7.867, 7.642], [0.69, 3.065, 5.914], [9.98, 10.101, 7.417], [4.397, 5.188, 6.157], [5.13, 10.422, 9.918], [5.942, 9.231, 9.18], [5.337, 5.076, 11.704], [5.934, 4.643, 5.954], [2.359, 10.478, 5.891], [3.961, 5.355, 7.725], [3.424, 9.337, 5.469], [2.252, 0.192, 7.523], [2.692, 1.472, 5.296], [4.458, 0.77, 8.731], [8.807, 7.499, 6.615], [10.143, 7.243, 7.479], [4.354, 6.725, 5.542], [0.133, 7.61, 10.227], [8.154, 0.697, 12.311], [3.844, 5.185, 14.813], [9.003, 0.622, 8.199], [7.481, 0.161, 7.769], [0.96, 4.888, 13.836], [4.038, 5.041, 23.296], [5.188, 3.29, 23.72], [6.974, 8.042, 12.751], [6.427, 1.447, 15.725], [0.651, 6.709, 18.287], [0.234, 10.035, 18.085], [10.438, 3.299, 23.724], [2.476, 2.446, 17.731], [1.713, 6.834, 20.0], [6.875, 3.338, 20.107], [2.746, 3.297, 23.671], [1.986, 5.045, 18.006], [5.509, 5.041, 21.906], [5.946, 1.701, 13.605], [1.952, 8.336, 17.919], [5.508, 8.542, 21.904], [10.435, 10.298, 23.719], [3.409, 3.916, 16.576], [7.993, 10.297, 23.67], [8.035, 8.546, 21.712], [5.509, 1.544, 21.902], [7.339, 6.765, 20.014], [2.744, 10.294, 23.667], [1.64, 10.325, 19.816], [4.513, 4.766, 17.839], [2.788, 1.549, 21.712], [9.207, 2.938, 19.178], [2.786, 8.548, 21.707], [4.132, 3.266, 19.95], [5.185, 10.293, 23.717], [5.183, 6.791, 23.719], [10.426, 7.321, 12.961], [8.066, 4.888, 19.521], [1.374, 10.299, 22.194], [3.05, 1.739, 19.594], [8.037, 5.045, 21.715], [10.434, 6.795, 23.72], [8.031, 0.43, 15.368], [7.992, 6.8, 23.67], [6.109, 6.215, 15.584], [6.627, 3.293, 22.195], [7.809, 1.561, 19.589], [1.377, 3.3, 22.196], [6.685, 8.83, 18.04], [4.193, 10.294, 19.012], [8.038, 1.548, 21.714], [6.799, 10.294, 20.153], [7.995, 3.297, 23.671], [3.491, 5.163, 19.536], [4.036, 8.542, 23.293], [9.286, 8.546, 23.298], [7.988, 8.648, 19.546], [6.623, 6.793, 22.195], [9.29, 5.045, 23.299], [2.742, 6.798, 23.663], [4.041, 1.543, 23.295], [8.108, 8.404, 14.317], [0.476, 3.426, 18.386], [6.625, 10.294, 22.194], [0.258, 8.548, 21.908], [4.28, 7.003, 19.646], [6.603, 1.297, 17.919], [9.165, 0.05, 19.211], [4.856, 7.529, 13.792], [9.29, 1.548, 23.299], [3.099, 8.547, 19.642], [0.26, 1.552, 21.908], [2.787, 5.043, 21.71], [1.372, 6.797, 22.191], [9.912, 8.123, 18.974], [2.529, 2.791, 14.578], [0.258, 5.047, 21.906], [5.042, 3.018, 15.653], [2.366, 8.467, 16.034], [10.053, 5.246, 19.031], [0.183, 6.376, 14.387], [5.157, 0.019, 16.293], [1.784, 10.186, 16.436], [10.467, 3.926, 16.487], [3.799, 7.457, 16.261], [1.078, 7.129, 15.777], [9.188, 5.93, 15.102], [8.154, 2.896, 15.813], [7.61, 4.987, 15.721], [10.3, 1.488, 17.105], [5.662, 10.222, 17.962], [3.786, 8.922, 12.522], [4.708, 3.493, 13.603], [1.634, 0.474, 14.521], [1.501, 3.059, 20.082], [7.63, 5.056, 17.635], [0.038, 2.319, 14.507], [5.339, 7.7, 11.43], [2.121, 8.098, 11.894], [9.039, 9.557, 15.159], [2.718, 9.185, 14.408]]}, "structure_after_r2SCAN": {"cell_angstrom": [10.5, 10.5, 29.0], "elements": "O O O O O Si Si Si Si O Si Si O O O O O O O O Si Si O O Si Si O O O O Si O O Si Si O O Si O O Si Si Si Si O Si O O O O O O Si Si O O O Si O O O O O Si O O O O O Si O O Hf O Hf Hf Hf Hf O O O O O O O O O O O Hf O O O O O O O O O O O O O O Hf Hf Hf O O O O O Hf Hf Hf O O O O O Hf Hf Hf Hf Hf Hf O Hf O Hf Hf O O O O O Hf Hf O O Hf O O O O Ge O Ge O O O O O O O Zr O Ge Zr Zr Zr O O O O O Ge O", "tags": "011010011110010011100101011000111100001111111011100001110000000000111001221111211121211221222121121212211212212121211212122122221122111121222112111111111111111111111111", "positions_angstrom": [[1.5, 6.109, 8.61], [10.59, 10.144, 14.194], [10.557, 9.772, 11.594], [9.453, 1.032, 5.284], [6.86, 4.196, 13.509], [4.208, 8.184, 6.289], [9.647, 2.476, 6.078], [4.834, 6.697, 15.017], [0.654, 8.251, 11.609], [4.037, 10.002, 10.837], [7.791, 5.082, 9.406], [3.072, 6.487, 8.477], [7.533, 4.379, 7.98], [1.385, 2.874, 12.065], [8.498, 3.562, 5.665], [2.8, 2.696, 7.603], [2.318, 1.577, 9.962], [3.948, 2.717, 11.863], [6.515, 6.111, 9.59], [9.347, 2.106, 7.642], [7.524, 4.675, 6.394], [1.302, 3.415, 13.583], [7.769, 8.031, 7.722], [9.86, 9.062, 16.549], [6.704, 9.218, 7.752], [10.511, 6.665, 8.937], [7.787, 6.277, 12.304], [3.265, 4.152, 5.518], [8.193, 6.123, 6.009], [9.105, 8.671, 5.482], [2.588, 1.866, 11.537], [5.964, 9.881, 12.834], [9.176, 0.524, 9.784], [6.654, 0.745, 12.284], [9.963, 10.041, 5.795], [0.976, 9.902, 5.276], [5.645, 8.907, 6.567], [2.952, 1.328, 8.467], [6.196, 0.959, 10.74], [2.578, 0.613, 12.616], [7.064, 4.899, 12.062], [5.236, 6.363, 10.571], [9.052, 10.237, 11.192], [9.914, 2.594, 15.759], [9.306, 5.654, 9.355], [2.338, 2.895, 6.046], [8.105, 8.934, 11.213], [3.763, 6.401, 9.943], [7.686, 4.138, 10.759], [3.351, 7.867, 7.642], [0.69, 3.065, 5.914], [9.98, 10.101, 7.417], [4.397, 5.188, 6.157], [5.208, 10.47, 9.886], [5.94, 9.219, 9.172], [5.416, 5.114, 11.713], [5.934, 4.643, 5.954], [2.359, 10.478, 5.891], [3.961, 5.355, 7.725], [3.424, 9.337, 5.469], [2.252, 0.192, 7.523], [2.692, 1.472, 5.296], [4.458, 0.77, 8.731], [8.807, 7.499, 6.615], [10.143, 7.243, 7.479], [4.354, 6.725, 5.542], [0.166, 7.657, 10.186], [8.292, 0.747, 12.263], [4.028, 5.267, 14.672], [9.003, 0.622, 8.199], [7.481, 0.161, 7.769], [1.101, 4.993, 13.658], [4.307, 5.03, 23.046], [5.457, 3.279, 23.47], [7.069, 8.097, 12.675], [6.576, 1.502, 15.519], [0.855, 6.698, 18.055], [0.461, 10.008, 17.92], [10.707, 3.289, 23.474], [2.669, 2.444, 17.499], [1.967, 6.801, 19.76], [7.11, 3.324, 19.868], [3.015, 3.286, 23.421], [2.186, 5.045, 17.769], [5.778, 5.03, 21.656], [6.091, 1.793, 13.422], [2.137, 8.34, 17.748], [5.776, 8.532, 21.654], [10.704, 10.288, 23.469], [3.559, 3.966, 16.378], [8.262, 10.286, 23.42], [8.304, 8.536, 21.462], [5.778, 1.533, 21.652], [7.561, 6.762, 19.772], [3.012, 10.283, 23.417], [1.89, 10.318, 19.624], [4.711, 4.786, 17.617], [3.056, 1.538, 21.462], [9.416, 2.925, 18.895], [3.054, 8.537, 21.457], [4.358, 3.259, 19.703], [5.454, 10.282, 23.467], [5.452, 6.78, 23.469], [10.541, 7.444, 12.899], [8.291, 4.874, 19.282], [1.642, 10.288, 21.944], [3.29, 1.737, 19.344], [8.305, 5.034, 21.465], [10.703, 6.785, 23.47], [8.161, 0.443, 15.234], [8.26, 6.789, 23.42], [6.308, 6.305, 15.469], [6.896, 3.282, 21.945], [8.028, 1.55, 19.343], [1.646, 3.289, 21.946], [6.926, 8.841, 17.763], [4.425, 10.266, 18.767], [8.307, 1.538, 21.464], [7.032, 10.274, 19.903], [8.264, 3.286, 23.421], [3.706, 5.175, 19.311], [4.305, 8.531, 23.043], [9.555, 8.535, 23.048], [8.211, 8.632, 19.292], [6.892, 6.782, 21.945], [9.558, 5.035, 23.049], [3.011, 6.787, 23.413], [4.31, 1.532, 23.045], [8.218, 8.42, 14.221], [0.696, 3.426, 18.159], [6.893, 10.284, 21.944], [0.527, 8.537, 21.658], [4.53, 6.994, 19.422], [6.777, 1.302, 17.705], [9.394, 0.054, 19.006], [5.021, 7.617, 13.718], [9.559, 1.538, 23.049], [3.349, 8.526, 19.415], [0.528, 1.541, 21.658], [3.056, 5.032, 21.46], [1.641, 6.786, 21.941], [10.153, 8.111, 18.8], [2.661, 2.923, 14.401], [0.526, 5.036, 21.656], [5.153, 3.027, 15.461], [2.551, 8.503, 15.897], [10.268, 5.24, 18.81], [0.338, 6.449, 14.271], [5.323, 0.045, 16.053], [1.984, 10.213, 16.332], [10.657, 3.947, 16.273], [3.992, 7.516, 16.155], [1.279, 7.142, 15.653], [9.362, 6.01, 15.014], [8.316, 2.927, 15.62], [7.769, 5.027, 15.518], [10.514, 1.48, 16.812], [5.874, 10.209, 17.696], [3.886, 8.958, 12.473], [4.81, 3.537, 13.431], [1.708, 0.566, 14.479], [1.733, 3.052, 19.842], [7.782, 5.015, 17.431], [0.174, 2.39, 14.278], [5.396, 7.735, 11.359], [2.24, 8.138, 11.773], [9.164, 9.568, 15.05], [2.821, 9.236, 14.289]]}, "run_times": ["melt and quench of 2 cells with the learned potential PET-MAD, 64 runs (168 atoms): 2,109 to 6,136 s each on 4 vCPUs (AMD EPYC, Intel Xeon).", "r²SCAN relaxation, 128 runs (168 atoms): 109 to 1,569 s each on 16 vCPUs (AMD EPYC, Intel Xeon).", "HSE06 single point, 4 runs (168 atoms): 424 to 1,477 s each on 16 vCPUs (AMD EPYC, Intel Xeon)."]}